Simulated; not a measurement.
{"formula": "RbBe2PuF8", "space_group": "R32", "property": "effective masses", "method": {"name": "r²SCAN without spin–orbit coupling or phonons, as the bare bands' conductivity masses, averaged over each edge's carriers at 300 K", "program": "Our DFT code and BoltzTraP2 26.3.1"}, "notes": ["A carrier's mass is the harmonic mean over directions.", "The distance to the next band is the least at one k-point, among the states within 0.1 eV of the edge.", "A density-of-states mass is that of one band with both spins which would hold as many carriers.", "The moments are held in their order, which a real crystal may have lost at 300 K. Another order, even of nearly the same energy, can halve or double a heavy mass.", "Values are capped at 50 mₑ. A heavier mass is only rough, and the interpolation's noise can make it far too light.", "In reality an actinide's 5f bands are much changed by spin–orbit coupling and by correlation, which are left out, so the figures for any edge that is made of them are only a rough guide.", "Coordinates of k are in the reciprocal axes of the conventional cell.", "The remaining notes are on the crystal's structure and ground state.", "A partly filled 5f shell has several states in r²SCAN, and a calculation can end in one that is up to 0.1 eV per atom above the lowest, with another gap and another ranking of the magnetic orders.", "r²SCAN puts the filled 5f levels of plutonium too high and the empty ones too low, so the real gap may be much wider than r²SCAN's, as it was by 1.5 to 2 eV in our tests of three dioxides.", "With spin–orbit coupling a gap in r²SCAN is usually too narrow, so it needn't be nearer the real one than the gap without.", "r²SCAN can choose the wrong magnetic order, or give one to a crystal that really has none."], "caution": "Some of these results are doubtful; see the notes after them.", "values": {"electron_mass_mₑ": "over 50", "electron_masses_by_direction_mₑ": {"in the ab plane": "over 50", "along c": "over 50"}, "electron_density_of_states_mass_mₑ": "over 50", "conduction_bottom_at": "zone-boundary point k = (0, 0.5, 1)", "distance_to_the_next_conduction_band_of_its_spin_eV": 0.0, "distance_to_the_conduction_bottom_of_the_other_spin_eV": 1.57, "hole_mass_mₑ": "over 50", "hole_masses_by_direction_mₑ": {"in the ab plane": "over 50", "along c": "over 50"}, "hole_density_of_states_mass_mₑ": 32, "effective_density_of_valence_states_at_300_K_per_cm3": 4.5e+21, "valence_top_at": "near k = (0.33, 0.33, 0)", "distance_to_the_next_valence_band_of_its_spin_eV": 0.21, "distance_to_the_valence_top_of_the_other_spin_eV": "over 3"}, "structure": {"cell": {"a": 4.995, "c": 25.093}, "sites": [["Rb", "3a", 0, 0, 0], ["Be", "6c", 0, 0, 0.2499], ["Pu", "3b", 0, 0, 0.5], ["F", "6c", 0, 0, 0.3085], ["F", "18f", 0.0009, 0.2903, 0.2249]], "relaxed_in": "r²SCAN", "starting_structure": "a calculated one from the Alexandria database"}, "ground_state": {"method": "r²SCAN", "program": "our DFT code", "energy_above_hull_meV_per_atom": 78, "magnetic_order": "ferromagnetic", "kind_of_order_is_decided_in_this_method": false}, "repeats": [{"of": "a calculation of effective masses", "report": ["Carrier masses, on the structure that our DFT code relaxed, by BoltzTraP2 on VASP's bands in r²SCAN without spin–orbit coupling, whose gap is 0.96 eV. They are averaged over the carriers in all of a band edge's valleys at 300 K, with one relaxation time. Below, k is in the reciprocal axes of the conventional cell. The figures below are only a guide, and don't count as a repeat, whether they agree or not.", "Electrons, whose edge lies at the zone-boundary point k = (0, 0.5, 1): 5000 mₑ in the ab plane and 27000 along c, with a harmonic mean of 6800. Their density-of-states mass, that of one band with both spins which would hold as many carriers as all their valleys do, is 54 mₑ. At the edge's own wavevector, the next band of its spin lies 0.01 eV higher. Among the states within 0.1 eV of the edge, that vertical distance falls to zero. The other spin's edge lies about 1.66 eV higher.", "Holes, whose edge lies at a point near k = (0.32, 0.34, 0.86): 740 mₑ in the ab plane and 85000 along c, with a harmonic mean of 1100. Their band comes within 0.02 eV of that edge at the zone-boundary point k = (0, 0.5, 1), where the gap counts as direct. Their density-of-states mass, that of one band with both spins which would hold as many carriers as all their valleys do, is 31.4 mₑ. At the edge's own wavevector, the next band of its spin lies 0.21 eV lower. Among the states within 0.1 eV of the edge, that vertical distance is no smaller. The other spin's edge lies about 3.95 eV lower.", "A mass over 50 mₑ is only rough, and the interpolation's noise can make it far too light.", "The interpolation failed this tool's checks on a uniform k-mesh of 338 points, so these masses are from one of 48,668, with any finer points near the band edges.", "Each run chooses its own uniform k-mesh, which here has 48,668 points, so part of any difference from another run may be the mesh's.", "In reality an actinide's 5f bands are much changed by spin–orbit coupling and by correlation, which are left out, so the figures for any edge that is made of them are only a rough guide.", "VASP's mean masses are over 50 mₑ for electrons and over 50 for holes. These masses aren't settled, since they fail this tool's usual checks: the electrons' and holes' interpolated slopes are too far from the calculated ones."], "run_times": {"this_calculation": ["BoltzTraP2, band interpolation and Boltzmann transport, 4 runs (12 atoms, 4 bands): from 3 s (98 irreducible k-points) to 8 s (663 irreducible k-points) on 4 vCPUs, summing to 21 s.", "BoltzTraP2, band interpolation and Boltzmann transport, 2 runs (12 atoms, 4 bands): 38 s (1,794 irreducible k-points) and 4.3 min (4,336 irreducible k-points) on 32 vCPUs."]}}], "notes_on_the_results": {"notes": ["Spin–orbit coupling, which is left out, takes much of r²SCAN's gap, so the real masses may be far from these, and even several times lighter.", "Electrons, whose edge lies at the zone-boundary point k = (0, 0.5, 1): 3000 mₑ in the ab plane and 24000 along c, with a harmonic mean of 4200. Their density-of-states mass, that of one band with both spins which would hold as many carriers as all their valleys do, is 53 mₑ. At the edge's own wavevector, the next band of its spin lies 0.01 eV higher. Among the states within 0.1 eV of the edge, that vertical distance falls to zero. The other spin's edge lies about 1.57 eV higher.", "The valence band comes within 0.02 eV of its top at the zone-boundary point k = (0, 0.5, 1) too.", "Holes, whose edge lies at a point near k = (0.33, 0.33, 0): 900 mₑ in the ab plane and over 100000 along c, with a harmonic mean of 1300. Their band comes within 0.02 eV of that edge at the zone-boundary point k = (0, 0.5, 1), where the gap counts as direct. Their density-of-states mass, that of one band with both spins which would hold as many carriers as all their valleys do, is 31.8 mₑ. At the edge's own wavevector, the next band of its spin lies 0.21 eV lower. Among the states within 0.1 eV of the edge, that vertical distance is no smaller. The other spin's edge lies about 3.75 eV lower.", "HSE06 puts the conduction bottom at zone-boundary point k = (0.5, 0, 0.5), so the electrons' masses may differ from these.", "HSE06 puts the valence top at zone-boundary point k = (0.5, 0, 0.5), so the holes' masses may differ from these.", "The gap of these bands, 0.97 eV, is well under HSE06's, 3.75, so their edges may be other states than the real ones, or have other shapes.", "The remaining notes are on the crystal's structure and ground state.", "The ground state's moments on plutonium are the spins alone, without the orbital moments that spin–orbit coupling brings. The real moments on plutonium, and their order, may be quite different, or they may vanish.", "The magnetic order is undecided, since the lowest states are too close to rank with confidence."], "on_the_method": {"known_error": "We have no test on magnets or on bands as narrow as its electrons' and holes', whose masses depend strongly on the functional, and whose real carriers often hop as small polarons."}}, "run_times": {"this_property": ["Our DFT code, r²SCAN single point with band energies, 4 runs (12 atoms, 256 k-points, spin-polarised): from 37 s (bands at 40 k-points) to 98 s (bands at 320 k-points) on 16 vCPUs (Intel Xeon), summing to 4.2 min.", "Our DFT code, r²SCAN single point with band energies (12 atoms, 256 k-points, bands at 2 k-points, spin-polarised): 1.7 min on 4 vCPUs (Intel Xeon).", "BoltzTraP2, band interpolation and Boltzmann transport (12 atoms, 4 bands, 42 irreducible k-points): 4 s on 4 vCPUs (Intel Xeon).", "Together these used 75 vCPU-minutes."]}}